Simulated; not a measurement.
{"formula": "In3AlN4", "space_group": "Cm", "property": "a calculation that gave no result", "of": {"calculation": "a search for hops in a learned potential", "settings": {"ion": "N", "by": "interstitial"}}, "method": {"name": "a search for hops in a learned potential, for the crystal as relaxed in r²SCAN", "program": "UPET 0.3.1, and the DFT code"}, "structure": {"cell": {"a": 12.596, "b": 3.421, "c": 5.952, "beta": 117.86}, "sites": [["In", "2a", 0, 0, 0], ["In", "2a", 0.2424, 0, 0.9055], ["In", "2a", 0.4867, 0, 0.4897], ["Al", "2a", 0.7442, 0, 0.4169], ["N", "2a", 0.1964, 0, 0.2227], ["N", "2a", 0.4326, 0, 0.0973], ["N", "2a", 0.6818, 0, 0.6555], ["N", "2a", 0.9157, 0, 0.5901]], "relaxed_in": "r²SCAN", "starting_structure": "an ordered model of a disordered alloy, made by putting other elements into a structure from the Materials Project or the Crystallography Open Database and relaxing it with the learned potential PET-OMat"}, "ground_state": {"method": "r²SCAN", "program": "dft", "energy_above_hull_meV_per_atom": 69, "magnetic_order": "none"}, "notes_on_the_results": {"notes": ["No barrier is given for interstitial N, since the search in the learned potential failed to reach the saddle of a hop that may decide the barrier, and a second search, in PET-OMat, gave no sound path either. So DFT had no sound path to calculate. The search ran in the learned potential PET-MAD, in a supercell of 64 atoms that repeats every 9.1 Å, with the crystal's lattice held. The interstitial and its saddles were then relaxed again in a cell of 320 atoms (17.6 Å), whose energies are given. The potential has no notion of charge. The interstitial can rest in several forms. Form A is at (0.71, 0.31, 0.19), with 1 Al at 1.90 Å and 1 N at 1.31 Å. Form B, which is 0.03 eV higher, is at (0.72, 0.43, 0.35), with 2 Al at 1.88 to 2.13 Å and 1 N at 1.30 Å. Form C, which is 0.54 eV higher, is at (0.66, 0.00, 0.73), with 1 N at 1.23 Å. Energies are counted from the interstitial's lowest form. The interstitial's lowest hops are one from form A to form B, of 0.72 Å, with its saddle at 0.33 eV; one from form A to form A, of 4.08 Å, at 2.37 eV; one from form B to form B, of 3.26 Å, at 2.37 eV; one from form A to form A, of 2.78 Å, at 2.37 eV; one from form A to form B, of 2.78 Å, at 2.37 eV. Of 40 candidate hops, 16 were followed to a saddle. As the potential relaxes them, without DFT, the hops that it followed to a saddle cross the crystal along b at 2.37 eV, which is at best an upper limit. That figure doesn't count as a value. As the potential relaxes it, a form of the interstitial has equivalent places 0.5 Å apart, which the search counts as one. No saddle was sought for the step between them, so if the path needs that step, the barrier may be higher. Halfway along, and roughly relaxed by the potential in the smaller cell, one hop whose saddle wasn't reached lies at 0.74 eV. The search broke down there, so that is no result. Its band had its highest image at 20.37 eV when given up, which is no result either. The search was then repeated with PET-OMat as the potential. As the potential relaxes them, without DFT, the hops that it followed to a saddle cross the crystal in the bc plane at 0.98 eV, which fails a check and may be far off. That figure doesn't count as a value. Halfway along, and roughly relaxed by the potential in the smaller cell, one hop whose saddle wasn't reached lies at 1.61 eV. The search broke down there, so that is no result. Its band had its highest image at 3.56 eV when given up, which is no result either. Every barrier, place, length and energy here, but the perfect crystal's, comes from structures that the learned potential relaxed and DFT didn't. Fixed settings of the search for hops, unless a run says otherwise: BFGS relaxes the defect's forms to 0.015 eV/Å or for 150 steps, whichever comes first. A band starts with 5 to 9 images between its ends, and has springs of 1 eV/Å² and the improved tangent. FIRE moves it to 0.3 eV/Å or for 25 steps, and then, with its top image climbing and looser limits for the others, to 0.04 eV/Å or for 80 steps. A band that passes a resting place is split there. A top image that hasn't settled is then moved on its own, by BFGS. A hop is given up if its ends relax to other places, if over 0.12 eV/Å is left on its top image, or if an atom jumps over 2.2 Å between images. In a larger cell BFGS relaxes each form and saddle to 0.01 eV/Å or for 110 steps, with a saddle kept from moving along its band. Any band still running 120 minutes into the search is stopped, and so is any relaxation at 180 minutes. Within one search, any second potential only recalculates the energies, with no atom moved, and its figures aren't given here.", "The remaining notes are on the crystal's structure and ground state.", "At its size, the gap in r²SCAN is typically 20 to 40% too narrow, by our tests, and can be under half the real one."]}, "run_times": {"this_calculation": ["The learned potential PET-MAD, relaxations and nudged elastic bands for an interstitial's hops (65 atoms, at least 16 paths, minima and saddles relaxed again with 321 atoms): 2.1 h on 16 vCPUs (AMD EPYC).", "The learned potential PET-OMat, relaxations and nudged elastic bands for an interstitial's hops (65 atoms, at least 15 paths, minima and saddles relaxed again with 321 atoms): 2.0 h on 16 vCPUs (AMD EPYC).", "Together these used 66 vCPU-hours."]}}